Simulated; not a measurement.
{"formula": "Sr3O2(PO4)", "space_group": "Cmc2_1", "property": "altermagnetism and spin splitting", "method": {"name": "r²SCAN", "program": "dft", "known_error": "Its classing of a given order agreed with a second analysis for all 137 antiferromagnets in our tests, so it is as sure as the calculated order and structure."}, "notes": ["The remaining notes are on the crystal's structure and ground state.", "Where the moments lie on non-metals, the gap in r²SCAN can be far narrower than a hybrid functional's.", "r²SCAN can choose the wrong magnetic order, or give one to a crystal that really has none."], "caution": "The crystal's structure or ground state is in some doubt; see the notes after the results.", "structure": {"cell": {"a": 9.858, "b": 12.393, "c": 5.258}, "sites": [["Sr", "4a", 0, 0.1047, 0], ["Sr", "8b", 0.1942, 0.3881, 0.0348], ["P", "4a", 0, 0.3037, 0.5776], ["O", "4a", 0, 0.2958, 0.284], ["O", "4a", 0, 0.4223, 0.6714], ["O", "8b", 0.1276, 0.2471, 0.688], ["O", "8b", 0.1633, 0.0084, 0.2691]], "relaxed_in": "r²SCAN", "starting_structure": "a calculated one from the Alexandria database"}, "values": {"is_altermagnet": false, "largest_spin_moment_within_a_sphere_μB": 0.44, "best_other_order_less_best_altermagnet_meV_per_magnetic_atom": -9.6}, "ground_state": {"method": "r²SCAN", "program": "dft", "energy_above_hull_meV_per_atom": 101, "magnetic_order": "antiferromagnetic"}, "notes_on_the_results": {"notes": ["In the calculated order, spins are opposed in half of the O4–O4 pairs at 2.64 Å and in none at 3.22 Å. An element's sites are numbered as they come in the structure. The real crystal's pattern can be another.", "It isn't an altermagnet, since a translation takes one spin's atoms to the other's, which makes the two spins' bands the same at every k-point. Of the orders that were searched, the best altermagnet lies 9.6 meV per magnetic atom higher. That compares the best order of each sort on the structure and k-points of the search's rougher runs, and so leaves out what each gains by relaxing.", "The remaining notes are on the crystal's structure and ground state.", "In its magnetic order, a distortion strains the crystal by up to 0.4% and shifts atoms by up to 0.08 Å, which is averaged out in the structure that is given."]}}